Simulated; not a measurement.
{"formula": "NdAu2Al2", "space_group": "P4/nmm", "property": "Mössbauer parameters", "of": {"nucleus": "197Au"}, "method": {"name": "r²SCAN", "program": "our DFT code", "known_error": "Those of linear gold(I) were 11 to 38% too small, and those of square-planar gold(III) up to 1.9 mm/s off, most of all where the measured one is near zero."}, "notes": ["Spin–orbit coupling is left out, which can move the gradients at and beside Au. In our tests it moved some heavy elements' by next to nothing, and Bi's in Bi₂Se₃ by over half.", "The line was fitted to shifts from −1.47 to +2.45 mm/s, so one outside that range may be further off.", "The remaining notes are on the crystal's structure and ground state.", "Nd is calculated as trivalent, with its 4f electrons held in the core, so their moment and levels are left out. Its PAW file is pslibrary's, regenerated with an added f projector that was set by agreement with VASP.", "The ground state's values with spin–orbit coupling are our DFT code's without it, plus the changes that VASP finds in r²SCAN, since our DFT code can't add it with our PAW files that hold 4f electrons in the core."], "structure": {"origin_choice": 2, "cell": {"a": 4.394, "c": 10.445}, "sites": [["Nd", "2c", 0.25, 0.25, 0.2493], ["Au", "2a", 0.75, 0.25, 0], ["Au", "2c", 0.25, 0.25, 0.6303], ["Al", "2b", 0.75, 0.25, 0.5], ["Al", "2c", 0.25, 0.25, 0.8695]], "relaxed_in": "r²SCAN", "starting_structure": "a calculated one from the Materials Project"}, "values": {"sites": {"Au1": {"isomer_shift_mm_per_s": null, "quadrupole_splitting_mm_per_s": -1.3, "Vzz_1e21_V_per_m2": -12.2, "asymmetry": 0, "Vzz_axis": "along c"}, "Au2": {"isomer_shift_mm_per_s": null, "quadrupole_splitting_mm_per_s": 0.77, "Vzz_1e21_V_per_m2": 7.23, "asymmetry": 0, "Vzz_axis": "along c (towards a neighbouring Al)"}}}, "ground_state": {"method": "r²SCAN", "program": "our DFT code", "energy_above_hull_meV_per_atom": 0, "magnetic_order_without_4f_moments": "none"}, "notes_on_the_results": {"notes": ["The parameters are for atoms at rest. Velocities are for the γ ray of 77.3 keV. The splitting has the sign of eQVzz, for the ground level's tabulated quadrupole moment Q of +547 mb (Stone, IAEA, INDC(NDS)-0833, 2021). A site's number counts its element's sites in the structure's order.", "At Au1 the isomer shift comes out as +4.08 mm/s.", "At Au2 the isomer shift comes out as +5.42 mm/s.", "By Löwdin's projections in our DFT code, Au1's d orbitals hold 9.59 electrons, and dxy + dx²−y² − (dxz + dyz)/2 − dz² is +0.02, with z along the axis of Vzz; Au2's d orbitals hold 9.53 electrons, and dxy + dx²−y² − (dxz + dyz)/2 − dz² is 0.00, with z along the axis of Vzz. These counts move charge from anions to cations, so they compare only between sites with like neighbours, and to about 0.03 electron. A positive imbalance makes Vzz more positive, but uneven p orbitals, which aren't counted, often outweigh it.", "The isomer shift is against a source in Pt, from the density at the nucleus by a straight line that is fitted to the measured shifts of 12 sites. It misses those by nearly a fifth of their range, so the shift isn't given as a value. Any hyperfine field from the 4f moments of Nd is left out."]}, "run_times": {"this_property": ["Our DFT code, r²SCAN single point with electric field gradients (10 atoms, 1,960 k-points): 55 s on 4 vCPUs (Intel Xeon).", "Our DFT code, r²SCAN single point with electric field gradients on a coarser k-mesh as a check (10 atoms, 968 k-points): 44 s on 4 vCPUs (Intel Xeon).", "Our DFT code, r²SCAN single point (10 atoms, 432 k-points): 31 s on 4 vCPUs (Intel Xeon).", "Together these used 8.7 vCPU-minutes."]}}